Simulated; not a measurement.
{"formula": "TiCuSb", "space_group": "I4/mmm", "property": "optical response and colour of a metal", "method": {"name": "r²SCAN", "program": "dft", "known_error": "In our tests on 21 metals, its reflectance near 633 nm missed the measured one by 4 percentage points in the median, but by 19 to 28 in copper, TiN and AuAl₂, and in an earlier test by 38 in VN."}, "notes": ["The spectrum is that of independent particles, without local fields or spin–orbit coupling. The free electrons' damping isn't calculated, but taken as 0.1 eV. The transitions between bands are smeared by 0.1 eV, and their lifetimes, which would smooth peaks and dips, are left out.", "A reflectance is a flat surface's at normal incidence, and the colour is that of its mirror reflection in daylight. They and ε are means over polarisations. The film is free-standing and has that mean ε, and the sunlight is AM1.5G. The sphere is far smaller than the wavelength, and a value for a range is a mean over photon energy.", "r²SCAN puts the filled d bands of Cu too high, so any transitions from them begin too low, in a true metal by some tenths of an eV.", "The lowest plasmon is taken as the first energy at which ε₁ rises through zero with an ε₂ under 2, or under 5 if that zero is sharp. The strongest peak of energy loss can lie far higher. Over 8 eV ε₁ often grazes zero, so the plasmon can be many eV wide, and another zero could have counted. Its energy hasn't been tested against measurement."], "structure": {"cell": {"a": 3.918, "c": 13.48}, "sites": [["Ti", "4e", 0, 0, 0.1574], ["Cu", "4c", 0, 0.5, 0], ["Sb", "4e", 0, 0, 0.36]], "relaxed_in": "r²SCAN", "starting_structure": "a calculated one from the Alexandria database"}, "values": {"unscreened_plasma_energy_of_free_electrons_eV": 3.42, "least_unscreened_plasma_energy_over_polarisations_eV": 2.36, "polarisation_of_plasmon_and_onset": "across c", "lowest_plasmon_eV": 16.33, "interband_onset_eV": null, "reflectance_percent": {"450 nm": 44, "550 nm": 45, "633 nm": 47, "650 nm": 47}, "permittivity_at_633_nm": {"ε1": 4.3, "ε2": 16}, "interband_ε2": {"0.5 eV": 34, "0.75 eV": 30, "1 eV": 26, "1.25 eV": 24, "1.5 eV": 22, "2 eV": 16, "3 eV": 13, "5 eV": 12}, "colour_CIELAB": {"L*": 73, "a*": 1, "b*": 2, "C*": 2}, "sunlight_absorbed_by_an_opaque_piece_percent": 49, "daylight_through_a_10_nm_film_percent": 29, "width_of_hyperbolic_range_eV": 0.0, "absorption_of_a_small_sphere_in_water_um2_per_um3": {"400 to 700 nm": 14, "700 to 1350 nm": 6.1}, "mean_interband_ε2_from_800_to_2500_nm": 27}, "ground_state": {"method": "r²SCAN", "program": "dft", "energy_above_hull_meV_per_atom": 110, "magnetic_order": "none"}, "notes_on_the_results": {"notes": ["The free electrons' plasma energy is 3.42 eV (3.8 across c and 2.4 along c). The plasmon is given for light polarised across c, where the crystal conducts best. That polarisation's ε₁ first rises through zero at 0.87 eV, but with an ε₂ of 23 that is too damped to count as a plasmon. The lowest zero that is sharp, or has little loss, is the plasmon at 16.33 eV.", "For light polarised across c, the ε₂ of the transitions between bands is already over 1 at 0.3 eV, the lowest energy that is looked at, so no onset is given. A clear window, in which it stays under 1 just above the plasmon, is looked for only where the plasmon lies under 5 eV.", "At 633 nm, depending on the polarisation, it reflects 45% across c and 51% along c, a contrast of 6 points.", "The absorption of a small sphere of it in water has no strong, clear peak between 0.5 and 5 eV, but rises to 41 μm² per μm³ by 5 eV. The sphere's plasmon needs ε₁ near −3.5 and a small ε₂.", "From 4.80 eV to 5.44 eV, ε₁ is negative for one polarisation and positive for another, and that is the widest of several such stretches. But to count as hyperbolic it has to be larger in size than ε₂ in both, and no such range is 0.05 eV wide. Within that stretch it comes nearest at 5.28 eV, where ε is 1.9 + 11i across c and −2.9 + 9.8i along c."]}, "run_times": {"this_property": ["r²SCAN single point with independent-particle optics (6 atoms, 576 k-points, 90 bands, k·p interpolation between the k-points): 63 s on 4 vCPUs (Intel Xeon)."]}}